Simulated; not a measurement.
{"formula": "Ba8Ag2In3", "space_group": "Cmmm", "property": "electric field gradients and quadrupole couplings", "method": {"name": "r²SCAN", "program": "dft", "known_error": "In our tests on 74 crystals, none a known magnet or with a U, 83 quadrupole couplings lay typically 10% from the measured ones, but small ones can be far off, and in four salts with nearly degenerate d orbitals Fe's Mössbauer splittings were mostly 1.6 to 3 times too large."}, "notes": ["The gradients are for atoms at rest. Vzz is the tensor's principal value of largest size. A coupling is the size of eQVzz/h, for the isotope's tabulated quadrupole moment Q (Stone, IAEA, INDC(NDS)-0833, 2021). A site's number counts its element's sites in the structure's order.", "Spin–orbit coupling is left out, which can move the gradients at and beside In. In our tests it moved some heavy elements' by next to nothing, and Bi's in Bi₂Se₃ by over half.", "The gradients are those of the magnetic state, whose order, uneven filling of the orbitals or slight distortion can give a site a gradient or an asymmetry that the structure's symmetry forbids. Where it makes a site's atoms differ, the largest is given. An NQR line leaves out the hyperfine field of that order, which would split it."], "caution": "Some of these results are doubtful; see the notes after them.", "values": {"sites": {"Ba1": {"Vzz_1e21_V_per_m2": 3.58, "asymmetry": 0.98, "isotope": "137Ba", "quadrupole_coupling_size_MHz": 20.4, "highest_NQR_line_MHz": 11.7}, "Ba2": {"Vzz_1e21_V_per_m2": 2.49, "asymmetry": 0.55, "isotope": "137Ba", "quadrupole_coupling_size_MHz": 14.2, "highest_NQR_line_MHz": 7.46}, "Ba3": {"Vzz_1e21_V_per_m2": 3.97, "asymmetry": 0.63, "isotope": "137Ba", "quadrupole_coupling_size_MHz": 22.6, "highest_NQR_line_MHz": 12.1}, "Ag": {"Vzz_1e21_V_per_m2": -2.71, "asymmetry": 0.03}, "In1": {"Vzz_1e21_V_per_m2": -13.1, "asymmetry": 0.02, "Vzz_axis": "along b", "isotope": "115In", "quadrupole_coupling_size_MHz": 245, "highest_NQR_line_MHz": 40.8}, "In2": {"Vzz_1e21_V_per_m2": -9.0, "asymmetry": 0.04, "Vzz_axis": "along b", "isotope": "115In", "quadrupole_coupling_size_MHz": 168, "highest_NQR_line_MHz": 28.0}}}, "structure": {"cell": {"a": 11.704, "b": 17.11, "c": 5.819}, "sites": [["Ba", "4i", 0, 0.1227, 0], ["Ba", "4i", 0, 0.372, 0], ["Ba", "8q", 0.2464, 0.3744, 0.5], ["Ag", "4j", 0, 0.2473, 0.5], ["In", "2c", 0.5, 0, 0.5], ["In", "4g", 0.2541, 0, 0]], "relaxed_in": "r²SCAN", "starting_structure": "a calculated one from the Alexandria database"}, "ground_state": {"method": "r²SCAN", "program": "dft", "energy_above_hull_meV_per_atom": 77, "magnetic_order": "ferromagnetic", "kind_of_order_is_decided_in_this_method": false}, "notes_on_the_results": {"notes": ["By Löwdin's projections, In1's p orbital along the axis of Vzz holds 0.85 electrons, and the two across it 0.59 each on average; In2's p orbital along the axis of Vzz holds 0.90 electrons, and the two across it 0.72 each on average. These counts move charge from anions to cations, so they compare only between sites with like neighbours, and to about 0.03 electron. In our tests such counts followed large changes of a gradient, but not always those of about 10%.", "At Ba1, Ba2, Ba3 and Ag, a coarser mesh of k-points may change the gradient by up to a quarter, or by 0.04 × 10²¹ V/m² where it is small.", "Where the asymmetry is near 1, Vzz's sign and axis say little.", "The remaining notes are on the crystal's structure and ground state.", "DFT often gives a metal weak moments that the real one lacks, so this one's may not be real."]}, "run_times": {"this_property": ["r²SCAN single point with electric field gradients, 2 runs (13 atoms, spin-polarised): 39 s (144 k-points) and 2.1 min (324 k-points) on 16 vCPUs.", "r²SCAN single point (13 atoms, 144 k-points, spin-polarised): 42 s on 16 vCPUs (AMD EPYC).", "Together these used 55 vCPU-minutes."]}}